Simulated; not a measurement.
{"material": "amorphous Zn₂₉Sn₂₈Zr₂₂Al₂₁ oxide", "nominal_atomic_percent": {"Al": 8.06, "O": 61.61, "Sn": 10.75, "Zn": 11.13, "Zr": 8.45}, "how_its_cells_were_made": "The learned potential PET-MAD-S 1.6 cooled 6 melts of about 99 atoms (starting temperature 3500 to 4100 K) at 78 to 91 K/ps, with its pressure corrected to DFT's, to 45% of their starting temperature, and then to 300 K in a few ps. VASP, in r²SCAN+rVV10 without spin, then relaxed each glass's atoms and volume at 0 K. Springs kept the hot anions from pairing. So fast a quench leaves more disorder than a real glass has, and the composition may really crystallise or unmix.", "cell": "Number 2 of 6. One cell's values scatter about the glass's.", "atoms_in_the_cell": {"Al": 8, "O": 61, "Sn": 10, "Zn": 11, "Zr": 9}, "structure": {"method": "A learned potential's quench, last relaxed in r²SCAN+rVV10 by our DFT code.", "cubic_cell_side_angstrom": 10.666, "positions_angstrom": {"Al": [[3.02, 0.87, 10.28], [0.02, 1.43, 9.86], [4.18, 8.84, 8.96], [1.76, 3.37, 10.41], [8.79, 7.51, 1.91], [5.01, 2.6, 1.31], [0.43, 5.91, 3.64], [4.56, 0.41, 7.33]], "O": [[5.74, 6.0, 10.28], [10.26, 10.62, 3.23], [2.34, 4.77, 9.27], [10.16, 6.42, 2.22], [4.39, 2.23, 6.81], [1.22, 7.04, 10.47], [8.35, 2.28, 8.16], [9.45, 4.77, 6.69], [4.08, 7.07, 8.44], [8.44, 8.45, 3.32], [2.19, 5.7, 3.72], [6.96, 9.95, 0.12], [9.81, 2.01, 5.51], [5.15, 8.78, 2.62], [0.25, 0.4, 8.42], [8.25, 10.11, 8.37], [2.35, 8.61, 8.97], [9.13, 7.59, 0.22], [3.02, 10.58, 6.43], [5.64, 6.05, 6.09], [10.49, 4.35, 4.05], [5.05, 2.22, 3.1], [0.95, 4.42, 0.97], [0.09, 7.27, 4.7], [10.34, 5.79, 8.88], [7.2, 7.56, 8.28], [4.19, 3.96, 4.71], [2.25, 10.18, 0.6], [5.81, 4.3, 1.74], [5.19, 0.45, 5.38], [7.22, 6.77, 2.07], [7.71, 5.2, 4.19], [5.2, 6.17, 3.57], [3.47, 3.54, 0.81], [0.65, 9.78, 5.6], [3.16, 10.63, 3.64], [0.7, 7.8, 7.31], [8.85, 4.37, 0.09], [8.48, 7.75, 5.9], [0.21, 3.07, 9.24], [6.66, 2.43, 0.26], [7.25, 4.6, 8.43], [1.59, 8.75, 2.57], [4.38, 1.05, 0.73], [2.58, 5.43, 6.74], [2.08, 2.64, 6.07], [1.94, 2.07, 3.37], [5.34, 9.43, 7.66], [3.41, 7.93, 5.15], [3.41, 6.36, 1.29], [1.29, 1.65, 0.46], [2.72, 2.32, 9.22], [4.81, 4.27, 8.29], [6.2, 8.63, 5.21], [8.4, 10.42, 5.64], [9.17, 1.27, 0.06], [3.65, 10.62, 8.91], [8.09, 2.65, 3.19], [4.46, 8.5, 0.09], [5.99, 1.22, 8.33], [6.89, 3.15, 5.62]], "Sn": [[9.68, 9.09, 4.72], [7.2, 9.11, 6.91], [6.26, 3.0, 7.48], [2.96, 3.53, 7.62], [10.36, 5.82, 0.26], [7.43, 0.9, 9.7], [4.56, 9.46, 4.47], [9.27, 4.09, 8.61], [3.75, 5.91, 5.13], [5.82, 6.13, 8.11]], "Zn": [[5.29, 10.08, 1.1], [2.55, 4.68, 2.13], [1.71, 8.41, 4.49], [7.96, 8.57, 9.78], [6.91, 4.51, 0.07], [8.83, 1.06, 4.0], [0.8, 2.82, 4.72], [8.48, 2.66, 1.31], [9.92, 6.67, 6.71], [9.38, 0.85, 7.1], [4.01, 5.04, 10.29]], "Zr": [[7.01, 7.05, 4.25], [5.99, 3.95, 3.73], [1.53, 9.82, 7.47], [3.63, 1.81, 4.76], [2.41, 8.21, 0.82], [8.85, 3.76, 5.07], [1.49, 0.31, 2.42], [5.3, 6.96, 1.49], [1.89, 6.67, 8.43]]}}, "density": {"method": "The volume that VASP's r²SCAN+rVV10 gave after the learned potential's quench.", "known_error": "It was 4% from the measured density (root mean square) in 45 oxide glasses and dense films.", "g_per_cm3": 5.36}, "thermal_conductivity": {"method": "Calculated by the harmonic theory of Allen and Feldman, in r²SCAN+rVV10 without spin, by our plane-wave PAW DFT code. That relaxed the cell's atoms again at its volume, to 0.003 eV/Å, and found its force constants by perturbation theory, at 500 eV and Γ. They were interpolated to 4×4×4 wavevectors, with the long-ranged forces of the Born charges. A mode's diffusivity sums its couplings to the others by the heat flux, and we gave that sum's delta function a Gaussian's standard deviation of 1.2 meV, which is four spacings of the lower half of the modes. The modes have Bose–Einstein statistics, and the structure is frozen at every temperature. Anharmonicity, the long free paths of sound waves, any electrons' heat and a film's interfaces are left out.", "known_error": "It usually reads low, and it failed its check on films. For about 55 bulk oxide glasses at room temperature, it gave a median 0.8 of the measured value, and 0.65 to 1.1 for eight in ten. About a quarter of those were measured as diffusivities, which we multiplied by our own heat capacities. For 19 oxide and nitride films the median was 0.8 too, but that range was 0.5 to 1.6, and it predicted the changes between one laboratory's films no better than assuming none. In–Zn and In–Ga–Zn oxides read 0.45 to 0.75, and no oxide of Hf or Zr could be checked. Other temperatures are nearly unchecked, and the cold values can be much lower still, as Si₃N₄'s was at 100 K.", "at_300_k_w_per_m_k": 0.88, "along_x_y_and_z_at_300_k_w_per_m_k": [0.846, 0.938, 0.856], "by_temperature_w_per_m_k": {"100 K": 0.422, "150 K": 0.595, "200 K": 0.723, "250 K": 0.815, "300 K": 0.88, "400 K": 0.961, "500 K": 1.01, "600 K": 1.03}}, "dielectric_response": {"method": "Perturbation theory in r²SCAN+rVV10 by our DFT code, on a shifted 2×2×2 mesh, with the ions' part from the harmonic modes at Γ. One soft mode can dominate that part in a cell.", "known_error": "These weren't themselves checked against measurements. In 356 oxide cells both constants were a median 2% above those of a method in VASP, whose static constant erred by about 25% against measured oxides. That one was 1.6 to 1.8 times too high for five of nine films with much La or Zr, and only 0.4 to 0.6 of the four highest measured constants, those of Nb₂O₅, SrTa₂O₆, LaLuO₃ and a bismuth borate.", "electronic_dielectric_constant": 3.92, "static_dielectric_constant": 13.7, "mean_born_charges_e": {"Al": 2.95, "O": -2.15, "Sn": 4.08, "Zn": 2.14, "Zr": 4.82}}, "run_times": ["r²SCAN+rVV10 relaxation, perturbation theory with a field and Allen–Feldman sums in our DFT code (99 atoms): 480 s on 16 vCPUs (AMD EPYC)."]}